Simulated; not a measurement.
{"formula": "TiMoCr4", "space_group": "F-43m", "property": "relaxed structure and formation energy", "method": {"name": "r²SCAN", "program": "dft", "known_error": "On alloys and other crystals with few anions or none in our tests, it missed measured formation enthalpies by 0.05 eV per atom and volumes by 1.5% on average. Its competing phases and elements may have used any of our builds. Put on one zero, their energies agreed within 0.13 meV per atom in nine of ten, but about one magnetic run in fifty ended in another state."}, "notes": ["A learned potential took the relaxation's first steps, and DFT finished it. No distortion of lower symmetry was looked for, except any that an order of spins or orbitals brings, so the crystal may be unstable against one.", "The hull is built from a list of measured and predicted phases of these elements, in the same method. Most of those were relaxed by a learned potential and then loosely by DFT, which in a few left the potential's cell as it was.", "In our tests the cohesive energies of 22 transition metals missed by 0.4 eV per atom on average, and a compound carries its elements' errors in proportion.", "The states at the Fermi level are averaged over about 0.1 eV.", "The formation energy is relative to ω-Ti (lower in r²SCAN than its usual form), bcc Mo and antiferromagnetic bcc Cr.", "Our list of phases has no other structure of this formula, so none was compared.", "r²SCAN puts the magnetic metals Cr, Fe and Co too low in energy beside many of their compounds, so one that has been made can seem unstable, most of all where that element is among its competing phases. In our tests, the formation energies of CoSb, Co₂P, Zr₂Co, HfCo₂, FeGe, FeSi and Cr₃Si lay about 0.1 to 0.2 eV per atom above measured ones, but those of Pt's alloys with Cr or Fe (CrPt₃, FePt, FePt₃ and Fe₃Pt) lay about as far below."], "structure": {"cell": {"a": 6.791}, "sites": [["Ti", "4a", 0, 0, 0], ["Mo", "4c", 0.25, 0.25, 0.25], ["Cr", "16e", 0.6248, 0.6248, 0.6248]], "relaxed_in": "r²SCAN", "before_relaxation": {"source": "a calculated one from the Alexandria database", "space_group": "F-43m", "cell": {"a": 6.829}, "sites": [["Ti", "4a", 0, 0, 0], ["Mo", "4c", 0.25, 0.25, 0.25], ["Cr", "16e", 0.6248, 0.6248, 0.6248]]}}, "values": {"formation_energy_eV_per_atom": 0.166, "energy_above_hull_meV_per_atom": 205, "cohesive_energy_eV_per_atom": 3.88, "band_gap_eV": 0.0, "states_at_fermi_level_per_eV_per_atom": 0.96, "unenhanced_sommerfeld_coefficient_mJ_per_K2_per_mol_of_atoms": 2.27, "density_g_per_cm3": 7.46, "volume_Å3_per_atom": 13.05, "magnetic_order": "none", "dimensions_of_bonding": 3, "is_polar": false, "nearest_neighbours_Å": {"Cr–Cr": 2.4, "Mo–Cr": 2.81, "Ti–Cr": 2.82}, "neighbours": {"Ti": "12 Cr at 2.82 Å and 4 Mo at 2.94 Å", "Mo": "12 Cr at 2.81 Å and 4 Ti at 2.94 Å", "Cr": "6 Cr (3 at 2.40 and 3 at 2.41 Å), 3 Mo at 2.81 Å and 3 Ti at 2.82 Å [icosahedron]"}, "lowest_mixture_of_other_formulas": [{"formula": "Cr", "share_of_atoms": 0.667}, {"formula": "Ti3Mo2", "space_group": "R-3m", "share_of_atoms": 0.208, "formation_energy_eV_per_atom": -0.101, "structure_is_by_analogy": true}, {"formula": "TiMo2", "space_group": "I4/mmm", "share_of_atoms": 0.125, "formation_energy_eV_per_atom": -0.147, "structure_is_from": "OQMD"}], "energy_above_that_mixture_meV_per_atom": 205}, "notes_on_the_results": {"notes": ["No lower state came from starting with parallel or opposed spins."]}, "run_times": {"relaxation_and_ground_state": ["The learned potential PET-OMat, first guess at the structure, which DFT may not use (6 atoms): 9 s on 4 vCPUs (AMD EPYC).", "r²SCAN single point, 19 runs: from 6 s (6 atoms, 5×5×5 k-mesh, spin-polarised) to 52 s (12 atoms, 216 k-points, spin-polarised, light settings) on 4 vCPUs (AMD EPYC), summing to 7.0 min.", "r²SCAN relaxation (6 atoms, 8×8×8 k-mesh, 4 steps): 10 s on 4 vCPUs (AMD EPYC).", "r²SCAN relaxation, 3 runs (12 atoms): from 16 s (256 k-points, 5 steps) to 78 s (216 k-points, spin-polarised, 12 steps) on 16 vCPUs (AMD EPYC), summing to 2.4 min.", "r²SCAN single point with band energies (6 atoms, 8×8×8 k-mesh, bands at 108 k-points): 12 s on 4 vCPUs (AMD EPYC).", "Together these used 68 vCPU-minutes."]}}